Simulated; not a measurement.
{"formula": "CaGa2Cl8", "space_group": "C2/m", "property": "Bader charges", "method": {"name": "r²SCAN+rVV10, with Bader's analysis of the density", "program": "our DFT code", "known_error": "In our tests on over 100 crystals, our DFT code's and VASP's mean charges of an element differed by 0.01 e in the median, and by about 0.3 e at most, in perchlorates, where our DFT code's match a calculation with all the electrons."}, "notes": ["Sites are numbered by element in the order of the structure's list, and are given only where an element's atoms differ by 0.05 e or more.", "A Bader charge is not an oxidation state: in a salt it's usually smaller, and in an alloy it also counts how the atoms share the space.", "Our own script averages the atoms' charges, and gives any maximum of the density on a bond between two like atoms of a non-metal or metalloid to those atoms.", "The remaining notes are on the crystal's structure and ground state.", "The gap of a halide in r²SCAN+rVV10 is typically 25 to 35% too narrow, by our tests."], "caution": "The crystal's structure or ground state is in some doubt; see the notes after the results.", "structure": {"cell": {"a": 12.706, "b": 7.704, "c": 6.299, "beta": 98.7}, "sites": [["Ca", "2a", 0, 0, 0], ["Ga", "4i", 0.1939, 0, 0.6504], ["Cl", "4i", 0.1796, 0, 0.2967], ["Cl", "4i", 0.3601, 0, 0.7723], ["Cl", "8j", 0.1039, 0.2212, 0.7554]], "relaxed_in": "r²SCAN+rVV10", "starting_structure": "a calculated one from the Open Quantum Materials Database"}, "values": {"mean_charges_e": {"Ca": 1.62, "Ga": 1.65, "Cl": -0.61}, "charges_of_unlike_sites_e": {"Cl1": -0.64, "Cl2": -0.57, "Cl3": -0.62}, "mean_basin_volumes_Å3": {"Ca": 13.5, "Ga": 10.9, "Cl": 33.3}}, "ground_state": {"method": "r²SCAN+rVV10", "program": "our DFT code", "energy_above_hull_meV_per_atom": 20, "magnetic_order": "none"}, "notes_on_the_results": {"notes": ["The remaining notes are on the crystal's structure and ground state.", "The crystal lies 20 meV per atom above another structure of this formula, one built by analogy with a form of EuAl₂Cl₈, in space group P2/c."]}, "run_times": {"this_property": ["Our DFT code, r²SCAN+rVV10 single point with Bader charges (11 atoms, 126 k-points): 18 s on 16 vCPUs (Intel Xeon)."]}}